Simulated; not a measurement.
{"formula": "MnSb3(PO4)6", "space_group": "P1", "property": "surface energy and band edges", "of": {"face": "(0 0 1)", "terminations": ["SbO3, with 3 O at 1.21 Å beneath it as cut", "SbO3, with 3 O at 1.15 Å beneath it as cut"]}, "method": {"name": "r²SCAN+U (U = 1.7 eV on Mn) on a slab", "program": "dft"}, "notes": ["The cut breaks 10.1 Sb–O (1.93 to 1.97 Å) bonds per nm², for the two new faces together.", "The slab's two sides differ, so its energy and stress are their means, and any pair of numbers is in the order of the terminations.", "In the slab, the orbitals that have a U started from the crystal's own filling. The free atoms were slightly shaken. The outer ions' other fillings weren't searched, and one may lie lower.", "The slab is bare and stoichiometric. A learned potential (PET-OMat) chose its cut and starting positions, from which r²SCAN+U relaxed it, with its middle held.", "The values leave out spin–orbit coupling.", "The remaining notes are on the crystal's structure and ground state.", "In our tests on oxides, the gap in r²SCAN with a U missed measured ones by 0.5 eV on average, and was about as often too wide as too narrow.", "r²SCAN+U can choose the wrong magnetic order, or give one to a crystal that really has none.", "With a U, an order of the d orbitals can distort a crystal far more than it really does."], "caution": "Some of these results are doubtful; see the notes after them.", "values": {"mean_surface_energy_J_per_m2": null, "ionisation_energy_eV": null, "electron_affinity_eV": null}, "structure": {"cell": {"a": 8.253, "b": 8.299, "c": 8.8, "alpha": 62.09, "beta": 89.97, "gamma": 60.62}, "sites": [["Mn", "1a", 0, 0, 0], ["Sb", "1a", 0.2098, 0.5802, 0.6294], ["Sb", "1a", 0.4932, 0.0098, 0.4859], ["Sb", "1a", 0.7017, 0.5938, 0.1119], ["P", "1a", 0.0991, 0.0843, 0.2974], ["P", "1a", 0.3153, 0.0802, 0.8133], ["P", "1a", 0.386, 0.5055, 0.3069], ["P", "1a", 0.5989, 0.514, 0.8068], ["P", "1a", 0.8166, 0.8005, 0.3028], ["P", "1a", 0.8922, 0.7933, 0.813], ["O", "1a", 0.0935, 0.672, 0.7904], ["O", "1a", 0.1304, 0.0386, 0.1496], ["O", "1a", 0.1377, 0.885, 0.4779], ["O", "1a", 0.1758, 0.0106, 0.8551], ["O", "1a", 0.195, 0.6576, 0.1671], ["O", "1a", 0.2357, 0.3023, 0.7931], ["O", "1a", 0.2398, 0.147, 0.3253], ["O", "1a", 0.3453, 0.111, 0.6306], ["O", "1a", 0.3734, 0.479, 0.4925], ["O", "1a", 0.4565, 0.448, 0.7944], ["O", "1a", 0.4884, 0.2739, 0.3373], ["O", "1a", 0.5164, 0.917, 0.9602], ["O", "1a", 0.5233, 0.7293, 0.6225], ["O", "1a", 0.5355, 0.5711, 0.2669], ["O", "1a", 0.559, 0.5715, 0.954], ["O", "1a", 0.6146, 0.9125, 0.329], ["O", "1a", 0.7393, 0.904, 0.637], ["O", "1a", 0.8039, 0.3441, 0.8451], ["O", "1a", 0.835, 0.6287, 0.2656], ["O", "1a", 0.836, 0.9745, 0.1563], ["O", "1a", 0.8671, 0.9613, 0.8509], ["O", "1a", 0.8787, 0.6087, 0.9656], ["O", "1a", 0.8901, 0.2734, 0.2588], ["O", "1a", 0.9721, 0.6595, 0.4864]], "relaxed_in": "r²SCAN+U (U = 1.7 eV on Mn)", "starting_structure": "a calculated one from the Alexandria database", "slab": {"atoms": 68, "thickness_A": 14.8, "surface_cell": {"a": 8.25, "b": 8.3, "gamma": 60.6}}}, "ground_state": {"method": "r²SCAN+U", "program": "dft", "energy_above_hull_meV_per_atom": 0, "magnetic_order": "ferromagnetic", "kind_of_order_is_decided_in_this_method": false}, "notes_on_the_results": {"notes": ["The slab, or the cell that it's set against, may not have kept the crystal's state of spins and orbitals. So its figures are unreliable, and none is given as a value.", "The remaining notes are on the crystal's structure and ground state.", "The crystal's relaxation began in space group R3 with 34 atoms in the primitive cell, and didn't keep that symmetry.", "The magnetic order is undecided, since the lowest states are too close to rank with confidence. The spins lie 8.3 Å or more apart and hardly couple, so they would be paramagnetic at all but the lowest temperatures."], "on_the_method": {"known_error": "None applies, since it gives no value."}}, "run_times": {"this_property": ["The learned potential PET-OMat, first guess at the structure, which DFT may not use (34 atoms): 28 s on 4 vCPUs (AMD EPYC).", "The learned potential PET-OMat, screening and relaxations of candidate slabs, 5 runs: from 2.4 min (at most 96 atoms, 1 face) to 13 min (at most 200 atoms, 6 faces) on 16 vCPUs, summing to 25 min.", "r²SCAN+U single point, 32 runs (spin-polarised): from 27 s (34 atoms, 36 k-points) to 24 min (102 atoms, 49 k-points, cell with vacuum) on 16 vCPUs (AMD EPYC), summing to 4.1 h.", "r²SCAN+U relaxation in a fixed cell, 15 runs (spin-polarised): from 54 s (34 atoms, 36 k-points, 7 steps) to 19 min (102 atoms, 25 k-points, cell with vacuum, 9 steps) on 16 vCPUs (AMD EPYC), summing to 84 min.", "r²SCAN+U single point with band energies, 4 runs (spin-polarised): from 29 s (34 atoms, 3×3×3 k-mesh, bands at 1 k-point) to 21 min (102 atoms, 49 k-points, bands at 20 k-points, cell with vacuum) on 16 vCPUs (AMD EPYC), summing to 44 min.", "HSE06 single point with band energies (34 atoms, 3×3×3 k-mesh, bands at 3 k-points, spin-polarised): 1.7 min on 32 vCPUs (AMD EPYC).", "HSE06 single point (68 atoms, 4 k-points, spin-polarised, cell with vacuum): 55 min on 16 vCPUs (AMD EPYC).", "HSE06 single point, unfinished (68 atoms, 9 k-points, spin-polarised, cell with vacuum): 20 h on 16 vCPUs (AMD EPYC).", "Together these used 442 vCPU-hours.", "These runs were for 7 cuts of its faces together."]}}